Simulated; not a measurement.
{"formula": "HfNiSb", "space_group": "F-43m", "property": "optical response and colour of a metal", "method": {"name": "r²SCAN", "program": "dft", "known_error": "In our tests on 21 metals, its reflectance near 633 nm missed the measured one by 4 percentage points in the median, but by 19 to 28 in copper, TiN and AuAl₂, and in an earlier test by 38 in VN."}, "notes": ["The spectrum is that of independent particles, without local fields or spin–orbit coupling. The free electrons' damping isn't calculated, but taken as 0.1 eV. The transitions between bands are smeared by 0.1 eV, and their lifetimes, which would smooth peaks and dips, are left out.", "A reflectance is a flat surface's at normal incidence, and the colour is that of its mirror reflection in daylight. They and ε are means over polarisations. The film is free-standing and has that mean ε, and the sunlight is AM1.5G. The sphere is far smaller than the wavelength, and a value for a range is a mean over photon energy. The dip is the lowest clear local minimum from 390 to 750 nm, and its place is only rough.", "The lowest plasmon is taken as the first energy at which ε₁ rises through zero with an ε₂ under 2, or under 5 if that zero is sharp. The strongest peak of energy loss can lie far higher. Over 8 eV ε₁ often grazes zero, so the plasmon can be many eV wide, and another zero could have counted. Its energy hasn't been tested against measurement."], "structure": {"cell": {"a": 6.074}, "sites": [["Hf", "4a", 0, 0, 0], ["Ni", "4c", 0.25, 0.25, 0.25], ["Sb", "4b", 0.5, 0.5, 0.5]], "relaxed_in": "r²SCAN", "starting_structure": "a calculated one from the Alexandria database"}, "values": {"unscreened_plasma_energy_of_free_electrons_eV": 4.81, "lowest_plasmon_eV": 17.97, "interband_onset_eV": null, "reflectance_percent": {"450 nm": 44, "550 nm": 37, "633 nm": 33, "650 nm": 31}, "permittivity_at_633_nm": {"ε1": 11, "ε2": 6.0}, "dip_in_reflectance": {"wavelength_nm": 720, "reflectance_percent": 27}, "interband_ε2": {"0.5 eV": 10, "0.75 eV": 5.6, "1 eV": 5.9, "1.25 eV": 6.4, "1.5 eV": 6.0, "2 eV": 6.2, "3 eV": 15, "5 eV": 13}, "colour_CIELAB": {"L*": 68, "a*": -1, "b*": -7, "C*": 7}, "sunlight_absorbed_by_an_opaque_piece_percent": 56, "daylight_through_a_10_nm_film_percent": 39, "absorption_of_a_small_sphere_in_water_um2_per_um3": {"400 to 700 nm": 7.8, "700 to 1350 nm": 11}, "mean_interband_ε2_from_800_to_2500_nm": 6.4}, "ground_state": {"method": "r²SCAN", "program": "dft", "energy_above_hull_meV_per_atom": 74, "magnetic_order": "none"}, "notes_on_the_results": {"notes": ["The mean ε₁ first rises through zero at 1.25 eV, but with an ε₂ of 7.5 that is too damped to count as a plasmon. The lowest zero that is sharp, or has little loss, is the plasmon at 17.97 eV.", "Up to 8 eV, the mean ε₂ of the transitions between bands has local peaks of 21 at 3.7 eV and 15 at 5.8 eV. It is already over 1 at 0.3 eV, the lowest energy that is looked at, so no onset is given. A clear window, in which it stays under 1 just above the plasmon, is looked for only where the plasmon lies under 5 eV.", "Between 0.5 and 5 eV, a small sphere of it in water absorbs with its most prominent peak at 1.17 eV, where its cross-section for each volume is 15 μm² per μm³ and ε is −1.8 + 7.9i. By 5 eV that cross-section has risen further, to 35. The sphere's plasmon needs ε₁ near −3.5 and a small ε₂."]}, "run_times": {"this_property": ["r²SCAN single point with independent-particle optics (3 atoms, 1,024 k-points, 58 bands, k·p interpolation between the k-points): 38 s on 4 vCPUs (Intel Xeon)."]}}